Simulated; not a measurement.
{"formula": "Y2Ni4AlGe3", "space_group": "P-4m2", "property": "relaxed structure and formation energy", "method": {"name": "r²SCAN", "program": "dft", "known_error": "On alloys and other crystals with few anions or none in our tests, it missed measured formation enthalpies by 0.05 eV per atom and volumes by 1.5% on average. Its competing phases and elements may have used any of our builds. Put on one zero, their energies agreed within 0.13 meV per atom in nine of ten, but about one magnetic run in fifty ended in another state."}, "notes": ["A learned potential took the relaxation's first steps, and DFT finished it. No distortion of lower symmetry was looked for, except any that an order of spins or orbitals brings, so the crystal may be unstable against one.", "The hull is built from a list of measured and predicted phases of these elements, in the same method. Most of those were relaxed by a learned potential and then loosely by DFT, which in a few left the potential's cell as it was.", "In our tests the cohesive energies of 22 transition metals missed by 0.4 eV per atom on average, and a compound carries its elements' errors in proportion.", "The states at the Fermi level are averaged over about 0.1 eV.", "A label such as Ni1 counts that element's sites, in the structure's order.", "The formation energy is relative to hcp Y (ferromagnetic in r²SCAN, unlike the real metal; the moments lower that metal by about 40 meV per Y atom), ferromagnetic fcc Ni, fcc Al and diamond Ge.", "Our list of phases has no other structure of this formula, so none was compared."], "structure": {"cell": {"a": 4, "c": 9.843}, "sites": [["Y", "2g", 0, 0.5, 0.2476], ["Ni", "1a", 0, 0, 0], ["Ni", "1b", 0.5, 0.5, 0], ["Ni", "2g", 0, 0.5, 0.6339], ["Al", "1c", 0.5, 0.5, 0.5], ["Ge", "1d", 0, 0, 0.5], ["Ge", "2g", 0, 0.5, 0.8705]], "relaxed_in": "r²SCAN", "before_relaxation": {"source": "a calculated one from the Alexandria database", "space_group": "P-4m2", "cell": {"a": 4.046, "c": 9.86}, "sites": [["Y", "2g", 0, 0.5, 0.2472], ["Ni", "1a", 0, 0, 0], ["Ni", "1b", 0.5, 0.5, 0], ["Ni", "2g", 0, 0.5, 0.6337], ["Al", "1c", 0.5, 0.5, 0.5], ["Ge", "1d", 0, 0, 0.5], ["Ge", "2g", 0, 0.5, 0.8712]]}}, "values": {"formation_energy_eV_per_atom": -0.73, "energy_above_hull_meV_per_atom": 13, "cohesive_energy_eV_per_atom": 4.94, "band_gap_eV": 0.0, "states_at_fermi_level_per_eV_per_atom": 0.55, "unenhanced_sommerfeld_coefficient_mJ_per_K2_per_mol_of_atoms": 1.29, "density_g_per_cm3": 6.93, "volume_Å3_per_atom": 15.74, "magnetic_order": "none", "dimensions_of_bonding": 3, "is_polar": false, "nearest_neighbours_Å": {"Ni–Ge": 2.33, "Ni–Al": 2.39, "Y–Ge": 3.06}, "neighbours": {"Y": "6 Ge (4 at 3.06 and 2 at 3.19 Å), 8 Ni (4 at 3.06 and 4 at 3.15 Å) and 2 Al at 3.19 Å [1 more Ge at 3.71 Å]", "Ni1 and Ni2": "4 Ge at 2.37 Å, 4 Ni at 2.83 Å and 4 Y at 3.15 Å", "Ni3": "3 Ge (1 at 2.33 and 2 at 2.39 Å), 2 Al at 2.39 Å and 4 Y at 3.06 Å", "Al": "4 Ni at 2.39 Å, 4 Ge at 2.83 Å and 4 Y at 3.19 Å [distorted cuboctahedron]", "Ge1": "4 Ni at 2.39 Å, 4 Al at 2.83 Å and 4 Y at 3.19 Å [distorted cuboctahedron]", "Ge2": "5 Ni (1 at 2.33 and 4 at 2.37 Å) and 4 Y at 3.06 Å"}, "shortest_distances_of_other_pairs_Å": {"Ge–Ge": 3.81, "Y–Y": 4.0, "Al–Al": 4.0}, "lowest_mixture_of_other_formulas": [{"formula": "YNi2Ge2", "space_group": "I4/mmm", "share_of_atoms": 0.5, "formation_energy_eV_per_atom": -0.717, "structure_is_from": "the Materials Project"}, {"formula": "YNiGe", "space_group": "Pnma", "share_of_atoms": 0.3, "formation_energy_eV_per_atom": -0.831, "structure_is_from": "the Materials Project"}, {"formula": "NiAl", "space_group": "Pm-3m", "share_of_atoms": 0.2, "formation_energy_eV_per_atom": -0.676, "structure_is_from": "the Materials Project"}], "energy_above_that_mixture_meV_per_atom": 13}, "notes_on_the_results": {"notes": ["No lower state came from starting with parallel or opposed spins."]}, "run_times": {"relaxation_and_ground_state": ["The learned potential PET-OMat, first guess at the structure, which DFT may not use (10 atoms): 11 s on 4 vCPUs (AMD EPYC).", "r²SCAN single point, 10 runs: from 11 s (10 atoms, 196 k-points, light settings) to 74 s (20 atoms, 98 k-points, spin-polarised, light settings) on 4 vCPUs (AMD EPYC), summing to 4.9 min.", "r²SCAN single point, 2 runs (20 atoms, spin-polarised, light settings): 26 s (100 k-points) and 27 s (128 k-points) on 16 vCPUs (AMD EPYC).", "r²SCAN relaxation (10 atoms, 256 k-points, 5 steps): 12 s on 16 vCPUs (AMD EPYC).", "r²SCAN single point with band energies (10 atoms, 294 k-points, bands at 149 k-points): 14 s on 16 vCPUs (AMD EPYC).", "Together these used 41 vCPU-minutes."]}}